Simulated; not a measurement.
{"formula": "Mn2TaSe6", "space_group": "C2/m", "property": "band gap", "method": {"name": "HSE06, without phonons or spin–orbit coupling", "program": "dft", "known_error": "In our tests HSE06 left no gap in two magnets that are measured to have one of about 1 eV or more."}, "notes": ["The calculation keeps the crystal's symmetry, so it could miss a gap that needs orbitals or charges to order, or atoms to pair.", "Spin–orbit coupling, which is left out, can open a gap in a partly filled 4d or 5d shell.", "The remaining notes are on the crystal's structure and ground state.", "Without a U, r²SCAN+rVV10 can turn an insulating sulfide or selenide with moments into a metal, as r²SCAN did GaV₄S₈ in our tests, though most such metals had no gap in HSE06 either.", "r²SCAN+rVV10 can give a metal moments that are too large, or that the real one lacks, and can choose the wrong order."], "values": {"band_gap_eV": 0.0}, "structure": {"cell": {"a": 13.442, "b": 3.565, "c": 8.612, "beta": 106.74}, "sites": [["Mn", "4i", 0.3325, 0, 0.6665], ["Ta", "2a", 0, 0, 0], ["Se", "4i", 0.1444, 0, 0.5233], ["Se", "4i", 0.1955, 0, 0.1408], ["Se", "4i", 0.4726, 0, 0.2018]], "relaxed_in": "r²SCAN+rVV10", "starting_structure": "a calculated one from the Alexandria database"}, "ground_state": {"method": "r²SCAN+rVV10", "program": "dft", "energy_above_hull_meV_per_atom": 26, "band_gap_eV": 0.0, "band_gap_with_spin_orbit_eV": 0.0, "magnetic_order": "ferromagnetic"}, "notes_on_the_results": {"notes": ["It isn't counted as a half-metal in HSE06: the minority spin has a gap of 0.47 eV, but the Fermi level lies at or beyond its upper edge."]}, "run_times": {"this_property": ["HSE06 single point with band energies, 2 runs (9 atoms, 96 k-points, bands at 12 k-points, spin-polarised): 91 s each on 16 vCPUs (AMD EPYC).", "PBEsol+U single point, 6 runs (9 atoms, 16 k-points, spin-polarised): 8 to 11 s each on 4 vCPUs (AMD EPYC), summing to 56 s.", "PBEsol+U search for the lowest filling of the orbitals (9 atoms, 16 k-points, spin-polarised, light settings): 41 s on 4 vCPUs (AMD EPYC).", "Together these used 55 vCPU-minutes."]}}